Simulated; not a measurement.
{"formula": "Ag2BeSiSe4", "space_group": "I-4", "property": "infrared spectrum", "method": {"name": "r²SCAN, from the harmonic vibrations at Γ and the Born charges", "program": "dft", "known_error": "In our tests of r²SCAN on 200 measured infrared and Raman lines of 41 crystals, half of the frequencies were within 1.6% and nine in ten within 7%, soft ones worst, but no intensity was compared with a measurement."}, "notes": ["By symmetry, the optical modes are 3A, seen in Raman spectra alone; and 6B + 6E, seen in both Raman and infrared spectra.", "Only a few kinds of bond are examined in naming a mode's motion, so it may also stretch others.", "The lines are at their harmonic, transverse frequencies. Stability away from Γ wasn't calculated. Intensities are areas, averaged over directions and for a mole of the formula as it's written. A relative one has the largest as 100, and is null where symmetry forbids the line. Brackets give the direction of the field that is absorbed. Only the main shares of the kinetic energy are given.", "The remaining notes are on the crystal's structure and ground state.", "r²SCAN puts Cu's and Ag's filled d levels too high, so such a compound's gap is typically 0.6 to 1.1 eV too narrow, and can close."], "caution": "Some of these results are doubtful; see the notes after them.", "values": {"infrared_active_lines": 12, "strongest_line_cm-1": 467, "its_intensity_km_per_mol": 887, "total_intensity_km_per_mol": 2546, "highest_polar_longitudinal_frequency_cm-1": 489, "lines": [{"frequency_cm-1": 28, "symmetry": "E (⊥ c)", "relative_intensity": 0, "raman_active": true, "kinetic_energy": "Ag 67%, Se 32%"}, {"frequency_cm-1": 55, "symmetry": "B (∥ c)", "relative_intensity": 0, "raman_active": true, "kinetic_energy": "Ag 92%"}, {"frequency_cm-1": 68, "symmetry": "B (∥ c)", "relative_intensity": 0, "raman_active": true, "kinetic_energy": "Ag 54%, Se 35%"}, {"frequency_cm-1": 101, "symmetry": "E (⊥ c)", "relative_intensity": 7, "raman_active": true, "kinetic_energy": "Ag 53%, Se 39%"}, {"frequency_cm-1": 151, "symmetry": "E (⊥ c)", "relative_intensity": 3, "raman_active": true, "kinetic_energy": "Se 71%, Ag 28%"}, {"frequency_cm-1": 155, "symmetry": "A", "relative_intensity": null, "raman_active": true, "kinetic_energy": "Se 100%"}, {"frequency_cm-1": 163, "symmetry": "B (∥ c)", "relative_intensity": 5, "raman_active": true, "kinetic_energy": "Se 86%"}, {"frequency_cm-1": 169, "symmetry": "E (⊥ c)", "relative_intensity": 3, "raman_active": true, "kinetic_energy": "Se 78%"}, {"frequency_cm-1": 174, "symmetry": "A", "relative_intensity": null, "raman_active": true, "kinetic_energy": "Se 100%"}, {"frequency_cm-1": 182, "symmetry": "B (∥ c)", "relative_intensity": 0, "raman_active": true, "kinetic_energy": "Se 90%"}, {"frequency_cm-1": 223, "symmetry": "A", "relative_intensity": null, "raman_active": true, "kinetic_energy": "Se 100%"}, {"frequency_cm-1": 376, "symmetry": "B (∥ c)", "relative_intensity": 78, "raman_active": true, "kinetic_energy": "Si 58%, Se 23%, Be 19%", "motion": "stretches Si–Se"}, {"frequency_cm-1": 389, "symmetry": "E (⊥ c)", "relative_intensity": 81, "raman_active": true, "kinetic_energy": "Si 73%, Se 18%", "motion": "stretches Si–Se"}, {"frequency_cm-1": 442, "symmetry": "B (∥ c)", "relative_intensity": 9, "raman_active": true, "kinetic_energy": "Be 74%, Si 23%", "motion": "stretches Be–Se"}, {"frequency_cm-1": 467, "symmetry": "E (⊥ c)", "relative_intensity": 100, "raman_active": true, "kinetic_energy": "Be 85%", "motion": "stretches Be–Se"}]}, "structure": {"cell": {"a": 5.907, "c": 10.243}, "sites": [["Ag", "2a", 0, 0, 0], ["Ag", "2c", 0, 0.5, 0.25], ["Be", "2b", 0, 0, 0.5], ["Si", "2d", 0, 0.5, 0.75], ["Se", "8g", 0.1946, 0.2484, 0.6219]], "relaxed_in": "r²SCAN", "starting_structure": "a calculated one from the Alexandria database"}, "ground_state": {"method": "r²SCAN", "program": "dft", "energy_above_hull_meV_per_atom": 17, "magnetic_order": "none"}, "notes_on_the_results": {"notes": ["The second strongest line, at 389 cm⁻¹, is 81% as strong as the strongest, so a small error could make them change places.", "The Born charges, as means over directions and each element's atoms, are 1.15 for Ag, 1.88 for Be, 2.78 for Si and −1.74 for Se. A line's dipole needn't follow from the mean Born charges, since their principal values run from −2.50 to −1.13 for Se."]}, "run_times": {"this_property": ["r²SCAN DFPT Γ-point phonons, permittivity and Born charges with their ground state (8 atoms, 5×5×5 k-mesh, further k-points of its own for the field's response): 58 s on 16 vCPUs (AMD EPYC)."]}}